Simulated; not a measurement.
{"formula": "NpSn2Cl8", "space_group": "C2/m", "property": "Mössbauer parameters", "of": {"nucleus": "119Sn"}, "method": {"name": "r²SCAN+rVV10", "program": "dft", "known_error": "In our tests its isomer shifts missed 27 measured ones by 0.12 mm/s on average, and its splittings were typically a quarter off, and too large for tin(II)."}, "notes": ["The parameters are for atoms at rest. Velocities are for the γ ray of 23.87 keV. The splitting has the sign of eQVzz, for the excited level's tabulated quadrupole moment Q of −132 mb (Stone, IAEA, INDC(NDS)-0833, 2021).", "The hyperfine field rests on the calculated magnetic order, leaves out its orbital and dipolar parts, and isn't given as a value. At Sb in Pd₂MnSb it was 15% too large (Phys. Rev. C 13, OSTI 7362589).", "The isomer shift is against CaSnO₃ or SnO₂, from the density at the nucleus by a straight line that is fitted to the measured shifts of 27 sites. How well it ranks similar crystals hasn't been tested.", "Spin–orbit coupling is left out, which can move the gradients at and beside Np and Sn. In our tests it moved some heavy elements' by next to nothing, and Bi's in Bi₂Se₃ by over half.", "The gradients are those of the magnetic state, whose order, uneven filling of the orbitals or slight distortion can give a site a gradient or an asymmetry that the structure's symmetry forbids.", "Where the asymmetry is near 1, the signs and Vzz's axis say little.", "The remaining notes are on the crystal's structure and ground state.", "A partly filled 5f shell has several states in r²SCAN, and a calculation can end in one that is up to 0.1 eV per atom above the lowest, with another gap and another ranking of the magnetic orders.", "The ground state's moments on neptunium are the spins alone, without the orbital moments that spin–orbit coupling brings. The real moments on neptunium, and their order, may be quite different, or they may vanish.", "r²SCAN puts the filled 5f levels of neptunium too high and the empty ones too low, so the real gap may be much wider than r²SCAN's, as it was by 1.5 to 2 eV in our tests of three dioxides.", "With spin–orbit coupling a gap in r²SCAN+rVV10 is usually too narrow, so it needn't be nearer the real one than the gap without.", "r²SCAN+rVV10 can choose the wrong magnetic order, or give one to a crystal that really has none."], "caution": "The crystal's structure or ground state is in some doubt; see the notes after the results.", "structure": {"cell": {"a": 11.882, "b": 8.881, "c": 6.352, "beta": 107.87}, "sites": [["Np", "2a", 0, 0, 0], ["Sn", "4i", 0.3443, 0, 0.5659], ["Cl", "4i", 0.1245, 0, 0.7387], ["Cl", "4i", 0.4239, 0, 0.2182], ["Cl", "8j", 0.1487, 0.2003, 0.2432]], "relaxed_in": "r²SCAN+rVV10", "starting_structure": "a calculated one from the Alexandria database"}, "values": {"sites": {"Sn": {"isomer_shift_mm_per_s": 4.22, "quadrupole_splitting_mm_per_s": 0.84, "Vzz_1e21_V_per_m2": -9.08, "asymmetry": 0.88, "Vzz_axis": "at 42° to its shortest bond (to Cl)", "contact_hyperfine_field_T": null}}}, "ground_state": {"method": "r²SCAN+rVV10", "program": "dft", "energy_above_hull_meV_per_atom": 61, "magnetic_order": "ferromagnetic", "kind_of_order_is_decided_in_this_method": false}, "notes_on_the_results": {"notes": ["At Sn the calculation gives a contact hyperfine field of −11.7 T, counted as positive along the crystal's net spin moment.", "By Löwdin's projections, Sn's valence shell holds 1.94 s and 1.27 p electrons, of which the p orbital along the axis of Vzz holds 0.47 electrons, and the two across it 0.40 each on average. These counts move charge from anions to cations, so they compare only between sites with like neighbours, and to about 0.03 electron. In our tests an imbalance of under 0.2 electron followed the gradient poorly. In a few test crystals an s electron was worth about +3.6 mm/s of shift, and a p electron −0.4.", "The remaining notes are on the crystal's structure and ground state.", "The magnetic order is undecided, since the lowest states are too close to rank with confidence.", "The gap depends on the order: in r²SCAN+rVV10 and on the same k-points, another state, with opposed spins and no net moment, has a gap that is 0.06 eV wider."]}, "run_times": {"this_property": ["r²SCAN+rVV10 single point with electric field gradients (11 atoms, 120 k-points, spin-polarised): 38 s on 16 vCPUs (Intel Xeon).", "r²SCAN+rVV10 single point (11 atoms, 120 k-points, spin-polarised): 80 s on 16 vCPUs (Intel Xeon).", "Together these used 31 vCPU-minutes."]}}